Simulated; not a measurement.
{"formula": "Ti2CoIrSb2", "space_group": "Pm", "property": "orbital make-up of the electronic states", "method": {"name": "r²SCAN, with Löwdin's projections of the states", "program": "our DFT code", "known_error": "In our tests on 61 crystals, our DFT code and VASP agreed within 0.05 eV on a centre and 1 point on a share nine times in ten, but another choice of orbitals often changes a share by 10 to 60% of itself, and typically moves a centre by 0.1 eV, or by 0.3 for an early metal's d and 0.7 for a metal's p."}, "notes": ["Our DFT code projects the states on free atoms' orbitals, made orthogonal by Löwdin's method, and our own script averages over energy, so counts and shares are approximate.", "A shell's centre is the mean energy of the middle 80% of its filled states, over all its element's atoms, and its marks are the means around their 10% and 90% points. Its count includes its share of the bonds, so a formally empty shell has one too.", "Energies are from the valence-band top, and states are counted down to −12 eV, or −17 for Ti 3d, Sb 5s and Sb 5p. A shell may have gaps between its marks, so its centre is a mean and needn't be a level. Weight in a distant band can pull a mark far out, and the centre too.", "The shares of the highest filled and the lowest empty state are means over any states that are degenerate with them. Those within 0.3 eV can differ, since a flatter band nearby can outweigh that state.", "The rest of the states lies in shells that aren't named, such as most elements' outer s, or in no orbital, as between the atoms. Most metals' empty p shells aren't projected on, so their neighbours' counts and shares take in part of that weight.", "These states are calculated without spin–orbit coupling, which would split Ir 5d and Sb 5p.", "The remaining notes are on the crystal's structure and ground state.", "r²SCAN puts the magnetic metals Cr, Fe and Co too low in energy beside many of their compounds, so one that has been made can seem unstable, most of all where that element is among its competing phases.", "With spin–orbit coupling a gap in r²SCAN is usually too narrow, so it needn't be nearer the real one than the gap without."], "caution": "The crystal's structure or ground state is in some doubt; see the notes after the results.", "structure": {"cell": {"a": 7.362, "b": 4.239, "c": 14.079, "beta": 99.83}, "sites": [["Ti", "1a", 0, 0, 0], ["Ti", "1a", 0.2434, 0, 0.7494], ["Ti", "1a", 0.4914, 0, 0.4901], ["Ti", "1a", 0.752, 0, 0.2499], ["Ti", "1b", 0.2427, 0.5, 0.2498], ["Ti", "1b", 0.4898, 0.5, 0.9979], ["Ti", "1b", 0.7448, 0.5, 0.7473], ["Ti", "1b", 0.9942, 0.5, 0.4899], ["Co", "1a", 0.0596, 0, 0.1874], ["Co", "1a", 0.3051, 0, 0.9364], ["Co", "1a", 0.8085, 0, 0.4307], ["Co", "1b", 0.3053, 0.5, 0.43], ["Ir", "1a", 0.5551, 0, 0.6821], ["Ir", "1b", 0.0566, 0.5, 0.6831], ["Ir", "1b", 0.5583, 0.5, 0.1859], ["Ir", "1b", 0.8083, 0.5, 0.9368], ["Sb", "1a", 0.1207, 0, 0.3709], ["Sb", "1a", 0.359, 0, 0.1204], ["Sb", "1a", 0.6081, 0, 0.8741], ["Sb", "1a", 0.8662, 0, 0.6122], ["Sb", "1b", 0.1301, 0.5, 0.8758], ["Sb", "1b", 0.3655, 0.5, 0.612], ["Sb", "1b", 0.6223, 0.5, 0.3766], ["Sb", "1b", 0.8832, 0.5, 0.128]], "relaxed_in": "r²SCAN", "starting_structure": "a calculated one from the Open Quantum Materials Database"}, "values": {"filled_shells": {"Ti 3d": {"electrons_per_atom": 2.9, "centre_eV": -1.74, "lower_mark_eV": -4.8, "upper_mark_eV": -0.4}, "Co 3d": {"electrons_per_atom": 8.1, "centre_eV": -1.55, "lower_mark_eV": -3.0, "upper_mark_eV": -0.7}, "Ir 5d": {"electrons_per_atom": 8.1, "centre_eV": -3.08, "lower_mark_eV": -4.9, "upper_mark_eV": -1.4}, "Sb 5s": {"electrons_per_atom": 1.5, "centre_eV": -10.17, "lower_mark_eV": -11.0, "upper_mark_eV": -6.5}, "Sb 5p": {"electrons_per_atom": 3.7, "centre_eV": -3.69, "lower_mark_eV": -5.7, "upper_mark_eV": -0.9}}, "shares_within_0.3_eV_of_the_valence_band_top_percent": {"Ti 3d": 64, "Sb 5p": 12, "Co 3d": 12, "Ir 5d": 5, "the rest": 7}, "shares_within_0.3_eV_of_the_conduction_band_bottom_percent": {"Ti 3d": 59, "Co 3d": 25, "Sb 5p": 9, "Ir 5d": 5, "the rest": 3}, "shares_of_the_highest_filled_state_percent": {"Ti 3d": 79, "Sb 5p": 7, "Co 3d": 5, "Ir 5d": 2, "the rest": 7}, "shares_of_the_lowest_empty_state_percent": {"Ti 3d": 42, "Co 3d": 38, "Sb 5p": 11, "Ir 5d": 6, "the rest": 2}}, "ground_state": {"method": "r²SCAN", "program": "our DFT code", "energy_above_hull_meV_per_atom": 19, "magnetic_order": "none"}, "notes_on_the_results": {"notes": ["The remaining notes are on the crystal's structure and ground state.", "The ground state's band edges weren't searched for again with spin–orbit coupling, so its gap with that may be too wide.", "Without spin–orbit coupling, a narrow gap in r²SCAN of a compound of Sb, Te, Hg or Tl can be too wide as well as too narrow."]}, "run_times": {"this_property": ["Our DFT code, r²SCAN single point with density of states (24 atoms, 72 k-points, 416-point k-mesh for the density of states): 2.9 min on 16 vCPUs (AMD EPYC)."]}}